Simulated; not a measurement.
{"material": "AlN with Li on 2.08% of the cation sites and Ti on 4.17% of the cation sites, stress-free", "series": ["AlN with 1 Li on cation sites and 2 X on cation sites, in a cell of 48 formula units, stress-free: the element X changes", "AlN with n Li on cation sites and 2n Ti on cation sites, in a cell of 48 formula units, stress-free: the number n changes"], "method": "Plane-wave PAW DFT in our DFT code, with static nuclei, in a neutral periodic cell of 48 formula units, Al45Ti2LiN48. Structures were searched with the learned potential PET-MAD, which also proposed the steps, and relaxed on r²SCAN+rVV10's forces at the k-point (¼, ¼, ¼). Values in r²SCAN, PBEsol and LDA are each relaxed again in that functional, on its own lattice, and HSE06's are single points on the r²SCAN+rVV10 structures. Energies, gaps and charges are taken on four k-points that include Γ, after a search for lower electronic states, which also tries spin in the main method, and in the others if the gap is narrow. A gap is between the last filled and the first empty level there, a defect's included. The smooth cutoff is centred at 570 eV, or 510 eV in HSE06. The cell's size and c/a are free, and it keeps its hexagonal shape. The cations are in one fixed quasi-random arrangement. Coordinations are Hoppe's effective ones, with their weighted bond lengths. The dopants' and vacancies' sites aren't searched again in the reversed state, so it can differ in energy. Uniform reversal is a climbing elastic band on which the columns of atoms along c are held in step. The atoms are otherwise free. A barrier is its top over the starting state. That top wasn't tested for a second unstable direction, so a lower way may lie beside it. The polarisation is half the charge that a reversal moves along c, by Berry phases. Those phases, and the images' and the reversed state's energies, are at (¼, ¼, ¼). The steepest slope is the field along c at which the band's own path would run downhill throughout. Nothing is relaxed in a field, so it only estimates the intrinsic coercive field. Real films switch by nuclei and moving walls, at lower fields. The free path holds no atoms, and its barrier depends on the cell's size. It was searched with PET-MAD, on which its way between the saddles rests. The other methods have only the saddle that is highest in the main one.", "known_errors": ["The checks against measurements give mean differences, for r²SCAN+rVV10 unless another method is named. Our marks were set beforehand. A value's is in brackets, and changes between compositions or stresses have to be within 50% of their size, with 80% going the right way.", "The polarisation, against the remanent one of AlScN, AlBN, AlYN, AlGdN, GaScN and ZnMgO films: 7% off on 15 values (mark 10%); the changes are 37% off; 6 of 6 go the right way. This met our marks.", "The steepest slope of a uniform reversal's energy against its polarisation, in stress-free cells, against alloy films' coercive fields: 4.0 times as large on 9 values (mark 50%). This missed our marks. In clamped AlScN it's 6 times. Films switch by nuclei and moving walls.", "That slope's relative changes, against those of coercive fields: the changes are 39% off; 12 of 14 go the right way. This met our marks.", "Barriers have no measured values. Other dopants weren't checked, nor the effects of vacancies.", "VASP's r²SCAN+rVV10 differs by 1% on 6 barriers (of 228 meV per formula unit on average).", "In undoped crystals, on 24 barriers (of 409 meV per formula unit on average), the differences from the RPA are 3% for r²SCAN+rVV10, 4% for r²SCAN, 8% for PBEsol, 4% for LDA and 2% for HSE06.", "The free path is searched twice, the second time harder, and the lower sound one is kept. ", "Our DFT code warns that the Berry phases' mesh is coarse, but 2×2×4 k-points changed 7 polarisations by 0.2% at most.", "Another quasi-random arrangement of the dopants changed 12 uniform barriers by 4% on average, and 19 meV per formula unit at most."], "starting_state": {"r²SCAN+rVV10": {"a_A": 3.117, "c_A": 4.971, "c_over_a": 1.595, "mean_u": 0.3829, "least_and_most_buckling_of_a_column_A": [0.51, 0.61], "volume_per_cation_site_A3": 20.91, "by_element": {"Al": {"coordination": 4.0, "bond_A": 1.889, "bader_charge_e": 2.5}, "Ti": {"coordination": 4.0, "bond_A": 1.918, "bader_charge_e": 2.05}, "Li": {"coordination": 4.0, "bond_A": 2.027, "bader_charge_e": 0.87}, "N": {"coordination": 4.0, "bond_A": 1.892, "bader_charge_e": -2.45}}}, "gap_eV": {"r²SCAN+rVV10": 2.63, "HSE06": 3.71}}, "uniform_reversal": {"by the layered hexagonal structure": {"motion": "Each buckled layer flattens, and buckles the other way.", "barrier_meV_per_formula_unit": {"r²SCAN+rVV10": 177.1, "r²SCAN": 185.8, "PBEsol": 146.8, "LDA": 144.2, "HSE06": 175.1}, "polarisation_uC_per_cm2": {"r²SCAN+rVV10": 132.8, "r²SCAN": 132.6, "PBEsol": 131.6, "LDA": 133.6}, "steepest_slope_as_a_field_there_and_back_MV_per_cm": {"r²SCAN+rVV10": [25.6, 25.6], "r²SCAN": [26.5, 26.8], "PBEsol": [21.8, 21.9], "LDA": [22.0, 22.0]}, "reversed_state's_energy_meV_per_formula_unit": {"r²SCAN+rVV10": -1.1, "r²SCAN": -1.1, "PBEsol": -1.0, "LDA": -1.1}, "r²SCAN+rVV10": {"anions'_mean_travel_against_the_cations_A": 1.165, "effective_charge_of_an_anion_over_that_travel_e": -2.98, "images": {"charge_switched_uC_per_cm2": [0.0, 8.5, 20.1, 37.5, 62.0, 93.6, 133.4, 171.6, 203.4, 227.9, 245.5, 257.1, 265.6], "energy_meV_per_formula_unit": [0.0, 15.4, 53.1, 107.4, 157.4, 177.2, 168.3, 177.0, 157.0, 106.8, 52.0, 14.3, -1.1], "largest_force_left_eV_per_A": 0.07}}, "top": {"r²SCAN+rVV10": {"a_A": 3.268, "c_A": 4.276, "c_over_a": 1.308, "mean_u": 0.4675, "least_and_most_buckling_of_a_column_A": [0.12, 0.15], "volume_per_cation_site_A3": 19.77, "by_element": {"Al": {"coordination": 4.3, "bond_A": 1.923, "bader_charge_e": 2.52}, "Ti": {"coordination": 4.5, "bond_A": 1.958, "bader_charge_e": 2.07}, "Li": {"coordination": 4.2, "bond_A": 2.026, "bader_charge_e": 0.87}, "N": {"coordination": 4.3, "bond_A": 1.926, "bader_charge_e": -2.47}}}, "gap_eV": {"r²SCAN+rVV10": 2.16, "HSE06": 3.18}}}}, "lowest_free_path_found": {"search": "PET-MAD relaxed 10 paths, towards 1 reversed state. The one that was kept, by its r²SCAN+rVV10 top, began as the route by the layered hexagonal structure, taken by single columns. It has 22 high summits in PET-MAD, of which r²SCAN+rVV10 refined 2.", "barrier_meV_per_formula_unit": {"r²SCAN+rVV10": 83.5, "r²SCAN": 80.1, "PBEsol": 81.1, "LDA": 84.4, "HSE06": 80.3}, "r²SCAN+rVV10": {"barrier_eV_per_cell": 4.01, "barrier_over_the_lowest_uniform_one": 0.47, "columns_at_the_top": {"under a fifth of the way": 10, "on their way": 1, "over four fifths of the way": 13}}, "top": {"r²SCAN+rVV10": {"a_A": 3.127, "c_A": 5.031, "c_over_a": 1.609, "mean_u": 0.517, "least_and_most_buckling_of_a_column_A": [-0.62, 0.65], "volume_per_cation_site_A3": 21.3, "by_element": {"Al": {"coordination": 3.9, "bond_A": 1.884, "bader_charge_e": 2.5}, "Ti": {"coordination": 4.0, "bond_A": 1.916, "bader_charge_e": 2.05}, "Li": {"coordination": 3.8, "bond_A": 2.023, "bader_charge_e": 0.87}, "N": {"coordination": 3.9, "bond_A": 1.887, "bader_charge_e": -2.45}}}, "gap_eV": {"r²SCAN+rVV10": 2.57, "HSE06": 3.61}}}, "changes": {"from": "AlN, stress-free", "the barrier to uniform reversal by the layered hexagonal structure, in meV per formula unit": {"r²SCAN+rVV10": -49.1, "r²SCAN": -49.0, "PBEsol": -47.7, "LDA": -49.9, "HSE06": -48.5, "methods_agree_on_the_sign": "yes"}, "the barrier on the lowest free path found, in meV per formula unit": {"r²SCAN+rVV10": -11.5, "r²SCAN": -11.3, "PBEsol": -11.4, "LDA": -11.6, "HSE06": -11.7, "methods_agree_on_the_sign": "yes"}, "the polarisation that reverses by the layered hexagonal structure, in μC/cm²": {"r²SCAN+rVV10": -2.2, "r²SCAN": -2.1, "PBEsol": -2.2, "LDA": -2.4, "methods_agree_on_the_sign": "yes"}}, "r²SCAN+rVV10_structure_at_the_top_by_the_layered_hexagonal_structure": {"cell_A": [[9.804, 0.0, 0.0], [0.0, 11.321, 0.0], [0.0, 0.0, 8.552]], "fractional_positions": {"Al": "0.9981 0.0003 0.9793; 0.1656 0.2513 0.9783; 0.0008 0.1667 0.2289; 0.1651 0.4175 0.2285; 0.9981 0.0004 0.4790; 0.1649 0.2521 0.4798; 0.0005 0.1662 0.7291; 0.1652 0.4179 0.7294; 0.9983 0.5010 0.9772; 0.1660 0.7473 0.9785; 0.9996 0.6665 0.2295; 0.1639 0.9142 0.2220; 0.9993 0.5004 0.4808; 0.1649 0.7467 0.4797; 0.9966 0.6684 0.7284; 0.1648 0.9154 0.7351; 0.3336 0.9992 0.9830; 0.5016 0.2500 0.9831; 0.3315 0.1683 0.2240; 0.4992 0.4157 0.2334; 0.5018 0.2494 0.4744; 0.3324 0.1664 0.7335; 0.3328 0.5014 0.9823; 0.5043 0.7459 0.9938; 0.3322 0.6682 0.2304; 0.5012 0.9164 0.2226; 0.3308 0.5012 0.4749; 0.5031 0.7466 0.4646; 0.3354 0.6713 0.7273; 0.5013 0.9137 0.7348; 0.6682 0.9996 0.9794; 0.8335 0.2513 0.9781; 0.6686 0.1665 0.2284; 0.8347 0.4145 0.2306; 0.6692 0.0006 0.4789; 0.8343 0.2501 0.4801; 0.6687 0.1644 0.7295; 0.8333 0.4168 0.7277; 0.6681 0.5048 0.9984; 0.8295 0.7480 0.9929; 0.8347 0.9169 0.2299; 0.6685 0.5030 0.4597; 0.8315 0.7489 0.4656; 0.6677 0.6701 0.7178; 0.8339 0.9136 0.7280", "Ti": "0.3334 0.9989 0.4737; 0.5032 0.4186 0.7232", "Li": "0.6677 0.6678 0.2381", "N": "0.0012 0.0018 0.2124; 0.1666 0.2510 0.2121; 0.0011 0.1669 0.4637; 0.1658 0.4170 0.4634; 0.0013 0.9999 0.7128; 0.1680 0.2504 0.7130; 0.0005 0.1672 0.9615; 0.1673 0.4173 0.9616; 0.9998 0.4990 0.2110; 0.1661 0.7489 0.2114; 0.0013 0.6644 0.4631; 0.1638 0.9141 0.4598; 0.9997 0.5000 0.7141; 0.1659 0.7511 0.7136; 0.9986 0.6667 0.9620; 0.1670 0.9167 0.9654; 0.3314 0.0017 0.2138; 0.4990 0.2486 0.2143; 0.3327 0.1696 0.4615; 0.4969 0.4155 0.4639; 0.3326 0.9996 0.7121; 0.5004 0.2457 0.7107; 0.3339 0.1665 0.9638; 0.5002 0.4168 0.9613; 0.3329 0.4994 0.2137; 0.4909 0.7546 0.2193; 0.3310 0.6658 0.4632; 0.5021 0.9186 0.4599; 0.3311 0.5031 0.7112; 0.4979 0.7530 0.7047; 0.3346 0.6663 0.9616; 0.4998 0.9163 0.9658; 0.6670 0.0010 0.2124; 0.8352 0.2483 0.2118; 0.6675 0.1672 0.4626; 0.8354 0.4152 0.4644; 0.6660 0.9989 0.7129; 0.8338 0.2490 0.7134; 0.6665 0.1670 0.9626; 0.8313 0.4175 0.9610; 0.6663 0.4886 0.2200; 0.8425 0.7550 0.2186; 0.6672 0.6656 0.4774; 0.8335 0.9195 0.4628; 0.6679 0.4982 0.7049; 0.8359 0.7518 0.7056; 0.6666 0.6656 0.9500; 0.8331 0.9164 0.9623"}}, "run_times": ["one route's r²SCAN+rVV10 relaxations and elastic bands in our DFT code, with starts and steps from PET-MAD (96 atoms): 555 s on 8 vCPUs (AMD EPYC 9755).", "a search for paths with PET-MAD, and its r²SCAN+rVV10 saddles in our DFT code, 2 runs (96 atoms): 2,430 to 5,758 s each on 16 vCPUs (Intel Xeon 6975P-C, Intel Xeon Platinum 8375C).", "r²SCAN+rVV10 single points in our DFT code, with a search for lower electronic states and Bader charges (96 atoms): 535 s on 8 vCPUs (AMD EPYC 9755).", "the phases, bands and saddle relaxed again in r²SCAN, in our DFT code, with steps from PET-MAD (96 atoms): 310 s on 8 vCPUs (AMD EPYC 9755).", "r²SCAN single points in our DFT code, with a search for lower electronic states (96 atoms): 305 s on 8 vCPUs (AMD EPYC 9755).", "the phases, bands and saddle relaxed again in PBEsol, in our DFT code, with steps from PET-MAD (96 atoms): 283 s on 8 vCPUs (AMD EPYC 9755).", "PBEsol single points in our DFT code, with a search for lower electronic states (96 atoms): 54 s on 8 vCPUs (AMD EPYC 9755).", "the phases, bands and saddle relaxed again in LDA, in our DFT code, with steps from PET-MAD (96 atoms): 330 s on 8 vCPUs (AMD EPYC 9755).", "LDA single points in our DFT code, with a search for lower electronic states (96 atoms): 49 s on 8 vCPUs (AMD EPYC 9755).", "HSE06 single points in our DFT code, with a search for lower electronic states (96 atoms): 34 s on one H100.", "r²SCAN+rVV10 single points in our DFT code, with a search for lower electronic states and Berry phases (96 atoms): 380 s on 8 vCPUs (AMD EPYC 9755).", "r²SCAN single points in our DFT code, with a search for lower electronic states and Berry phases (96 atoms): 340 s on 8 vCPUs (AMD EPYC 9755).", "PBEsol single points in our DFT code, with a search for lower electronic states and Berry phases (96 atoms): 119 s on 8 vCPUs (AMD EPYC 9755).", "LDA single points in our DFT code, with a search for lower electronic states and Berry phases (96 atoms): 68 s on 8 vCPUs (AMD EPYC 9755)."]}